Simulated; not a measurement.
{"formula": "SrAgZnF6", "space_group": "C2/c", "property": "orbital make-up of the electronic states", "method": {"name": "r²SCAN, with Löwdin's projections of the states", "program": "our DFT code", "known_error": "In our tests on 61 crystals, our DFT code and VASP agreed within 0.05 eV on a centre and 1 point on a share nine times in ten, but another choice of orbitals often changes a share by 10 to 60% of itself, and typically moves a centre by 0.1 eV, or by 0.3 for an early metal's d and 0.7 for a metal's p."}, "notes": ["Our DFT code projects the states on free atoms' orbitals, made orthogonal by Löwdin's method, and our own script averages over energy, so counts and shares are approximate.", "A shell's centre is the mean energy of the middle 80% of its filled states, over all its element's atoms, and its marks are the means around their 10% and 90% points. Its count includes its share of the bonds, so a formally empty shell has one too.", "What a shell has below the lowest energy that is counted, as in the 2s bands of N, O and F, is left out, so its count can be short.", "In our tests against measurement (in arXiv:1505.05245 and arXiv:2007.11150), r²SCAN put the d states of Zn and Cd 1.6 to 3.2 eV too high.", "Energies are from the valence-band top, and states are counted down to −12 eV, or −17 for Zn 3d. A shell may have gaps between its marks, so its centre is a mean and needn't be a level. Weight in a distant band can pull a mark far out, and the centre too.", "The shares of the highest filled and the lowest empty state are means over any states that are degenerate with them. Those within 0.3 eV can differ, since a flatter band nearby can outweigh that state.", "The rest of the states lies in shells that aren't named, such as most elements' outer s, or in no orbital, as between the atoms. Most metals' empty p shells aren't projected on, so their neighbours' counts and shares take in part of that weight.", "The empty d shell of Sr is projected on for the shares, and not for the counts.", "The d shell of Sr is wide enough to take in part of the neighbours' states, so its weight in the filled states can be too high.", "The remaining notes are on the crystal's structure and ground state.", "r²SCAN can choose the wrong magnetic order, or give one to a crystal that really has none."], "caution": "The crystal's structure or ground state is in some doubt; see the notes after the results.", "structure": {"cell": {"a": 5.735, "b": 9.347, "c": 10.311, "beta": 92.04}, "sites": [["Ag", "4e", 0, 0.3284, 0.25], ["Sr", "4a", 0, 0, 0], ["Zn", "4e", 0, 0.6687, 0.25], ["F", "8f", 0.14, 0.1915, 0.8702], ["F", "8f", 0.1446, 0.4977, 0.8572], ["F", "8f", 0.1912, 0.1675, 0.353]], "relaxed_in": "r²SCAN", "starting_structure": "a calculated one from the Alexandria database"}, "values": {"filled_shells": {"Ag 4d": {"electrons_per_atom": 9.3, "centre_eV": -2.32, "lower_mark_eV": -4.9, "upper_mark_eV": -0.4}, "Zn 3d": {"electrons_per_atom": 10.0, "centre_eV": -3.3, "lower_mark_eV": -4.7, "upper_mark_eV": -1.1}, "F 2p": {"electrons_per_atom": 5.7, "centre_eV": -2.93, "lower_mark_eV": -4.8, "upper_mark_eV": -1.1}}, "shares_within_0.3_eV_of_the_valence_band_top_percent": {"Ag 4d": 49, "F 2p": 46, "Zn 3d": 3, "Sr 4d": 1, "the rest": 2}, "shares_within_0.3_eV_of_the_conduction_band_bottom_percent": {"Ag 4d": 60, "F 2p": 37, "Sr 4d": 1, "the rest": 2}, "shares_of_the_highest_filled_state_percent": {"Ag 4d": 53, "F 2p": 43, "Zn 3d": 1, "Sr 4d": 1, "the rest": 2}, "shares_of_the_lowest_empty_state_percent": {"Ag 4d": 60, "F 2p": 37, "Sr 4d": 1, "the rest": 2}}, "ground_state": {"method": "r²SCAN", "program": "our DFT code", "energy_above_hull_meV_per_atom": 69, "magnetic_order": "antiferromagnetic", "kind_of_order_is_decided_in_this_method": false}, "notes_on_the_results": {"notes": ["The remaining notes are on the crystal's structure and ground state.", "The crystal's relaxation began in space group P-31c with 18 atoms in the primitive cell, and didn't keep that symmetry.", "The magnetic order is undecided, since the lowest states are too close to rank with confidence.", "The gap depends on the order: in r²SCAN and on the same k-points, another state, with a net moment of 1.0 μB per formula unit, has a gap that is 0.06 eV narrower.", "Without a U, the gap in r²SCAN of a compound with moments on an open d shell can be several times too narrow."]}, "run_times": {"this_property": ["Our DFT code, r²SCAN single point with density of states, 2 runs (36 atoms, 45 k-points, 462-point k-mesh for the density of states, spin-polarised): 9.7 to 17 min each on 16 vCPUs (AMD EPYC).", "Of these, the runs added for the analysis of the shells (methods run: r²SCAN) used 2.6 vCPU-hours.", "Of these, the runs added for the analysis of the band edges (methods run: r²SCAN) used 4.5 vCPU-hours.", "A calculation may also rest on runs that weren't added for it."]}}